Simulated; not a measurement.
{"material": "LuPt2Si2", "structure_type": "space group I4/mmm", "space_group": "I4/mmm (139)", "method": "Plane-wave PAW DFT, on a perfect, fully ordered crystal. r²SCAN, PBEsol and RPBE each relaxed it at 0 K within its space group, and searched its primitive cell for a lower electronic or magnetic state. Each keeps its own lattice. The main method is r²SCAN, whose lattice and moments any further method takes, with no such search. Spin–orbit coupling is left out unless it's named. The linearised Boltzmann equation was solved with harmonic phonons and their couplings from density-functional perturbation theory. It leaves out thermal expansion, anharmonicity, defects, and scattering by other electrons or by spins. A mean resistivity is that of the mean conductivity. A mean free path is the Fermi surface's ρλ over the resistivity, unless it's weighted by the current.", "lab_check": "This method missed its lab check. At room temperature the main method differed from the measured phonon-limited resistivities of 10 compounds by a factor of 1.6 on average (7 too low). Studies of one compound can differ by 70%. It differed from 16 less certain values, most of which include defects' resistance, by a factor of 1.9 on average (15 too low).", "conventional_cell_by_method": {"r²SCAN": {"a_A": 4.1409, "c_A": 9.7517}, "PBEsol": {"a_A": 4.0955, "c_A": 9.8115}, "RPBE": {"a_A": 4.2183, "c_A": 9.7897}}, "primitive_cell_in_r²SCAN": {"vectors_A": [[-2.0704, 2.0704, 4.8759], [2.0704, -2.0704, 4.8759], [2.0704, 2.0704, -4.8759]], "fractional_sites": [["Lu", 0.0, 0.0, 0.0], ["Pt", 0.75, 0.25, 0.5], ["Pt", 0.25, 0.75, 0.5], ["Si", 0.3827, 0.3827, 0.0], ["Si", 0.6173, 0.6173, 0.0]]}, "doubts": ["Some of these results are doubtful; see the notes after them."], "no_result_at_295_K": {"r²SCAN": "Its harmonic phonons have imaginary modes, of up to 7.1i meV, beside which the resistivity has no converged value. With any such modes left out, the bulk's mean came to 45 µΩ cm at 295 K, which may be far off.", "PBEsol": "Its harmonic phonons have imaginary modes, of up to 6.7i meV, beside which the resistivity has no converged value. With any such modes left out, the bulk's mean came to 37.6 µΩ cm at 295 K, which may be far off.", "RPBE": "Its harmonic phonons have imaginary modes, of up to 6.8i meV, beside which the resistivity has no converged value. With any such modes left out, the bulk's mean came to 60.6 µΩ cm at 295 K, which may be far off.", "r²SCAN with spin–orbit coupling": "Its harmonic phonons have imaginary modes, of up to 6.7i meV, beside which the resistivity has no converged value. With any such modes left out, the bulk's mean came to 50.8 µΩ cm at 295 K, which may be far off."}, "no_result_at_373_K": {"r²SCAN": "Its harmonic phonons have imaginary modes, of up to 7i meV, beside which the resistivity has no converged value. With any such modes left out, the bulk's mean came to 57.3 µΩ cm at 373 K, which may be far off.", "PBEsol": "Its harmonic phonons have imaginary modes, of up to 6.5i meV, beside which the resistivity has no converged value. With any such modes left out, the bulk's mean came to 48 µΩ cm at 373 K, which may be far off.", "RPBE": "Its harmonic phonons have imaginary modes, of up to 6.6i meV, beside which the resistivity has no converged value. With any such modes left out, the bulk's mean came to 75.6 µΩ cm at 373 K, which may be far off.", "r²SCAN with spin–orbit coupling": "Its harmonic phonons have imaginary modes, of up to 6.6i meV, beside which the resistivity has no converged value. With any such modes left out, the bulk's mean came to 64.8 µΩ cm at 373 K, which may be far off."}, "no_result_at_673_K": {"r²SCAN": "Its harmonic phonons have imaginary modes, of up to 6.5i meV, beside which the resistivity has no converged value. With any such modes left out, the bulk's mean came to 105 µΩ cm at 673 K, which may be far off.", "PBEsol": "Its harmonic phonons have imaginary modes, of up to 5.7i meV, beside which the resistivity has no converged value. With any such modes left out, the bulk's mean came to 90.2 µΩ cm at 673 K, which may be far off.", "RPBE": "Its harmonic phonons have imaginary modes, of up to 6.1i meV, beside which the resistivity has no converged value. With any such modes left out, the bulk's mean came to 126 µΩ cm at 673 K, which may be far off.", "r²SCAN with spin–orbit coupling": "Its harmonic phonons have imaginary modes, of up to 6.1i meV, beside which the resistivity has no converged value. With any such modes left out, the bulk's mean came to 121 µΩ cm at 673 K, which may be far off."}, "notes_on_the_results": {"doubts": ["In RPBE the program warned that its phonons hadn't converged with their meshes.", "Its lattice has imaginary harmonic phonons at 295 K in r²SCAN, PBEsol, RPBE and r²SCAN with spin–orbit coupling, of up to 7.1i meV. Whether the real crystal keeps this structure wasn't calculated."]}, "run_times": ["r²SCAN relaxation of the crystal, with a search for lower electronic states, in the DFT code (5 atoms): 706 s on 32 vCPUs (Intel Xeon).", "PBEsol relaxation of the crystal, with a search for lower electronic states, in the DFT code (5 atoms): 328 s on 32 vCPUs (Intel Xeon).", "RPBE relaxation of the crystal, with a search for lower electronic states, in the DFT code (5 atoms): 144 s on 32 vCPUs (AMD EPYC).", "r²SCAN phonons and phonon-limited resistivity, in the DFT code, 2 runs (5 atoms): 1,795 to 8,562 s each on 32 vCPUs (AMD EPYC, Intel Xeon).", "PBEsol phonons and phonon-limited resistivity, in the DFT code (5 atoms): 87 s on one H100.", "RPBE phonons and phonon-limited resistivity, in the DFT code (5 atoms): 96 s on one H100.", "r²SCAN with spin–orbit coupling phonons and phonon-limited resistivity, in the DFT code (5 atoms): 32,136 s on 32 vCPUs (Intel Xeon).", "PBEsol phonons and phonon-limited resistivity, in the DFT code (5 atoms): 908 s on 32 vCPUs (Intel Xeon).", "RPBE phonons and phonon-limited resistivity, in the DFT code (5 atoms): 4,056 s on 32 vCPUs (Intel Xeon).", "r²SCAN with spin–orbit coupling phonons and phonon-limited resistivity, in the DFT code (5 atoms): 700 s on one H100.", "r²SCAN phonons and phonon-limited resistivity, in the DFT code (5 atoms): 1,117 s on one H100."]}